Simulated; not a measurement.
{"formula": "Sr2BiScO6", "space_group": "Fm-3m", "property": "spin–orbit splittings at the band edges", "method": {"name": "r²SCAN with spin–orbit coupling", "program": "dft", "known_error": "In our tests on 11 semiconductors with no atom heavier than tellurium, r²SCAN's split-off energies were typically 5% under the measured ones (in Carrier and Wei, arXiv:cond-mat/0403409), while its gaps are usually too narrow, and its spin splittings have had only one test against measurement (Sakano et al., arXiv:1205.3005)."}, "notes": ["The bands, and so the gap, were made self-consistent with spin–orbit coupling, with no atom moved.", "The crystal has an inversion, which with time reversal keeps every level twofold, so no band's spins are split.", "The remaining notes are on the crystal's structure and ground state.", "The gap in r²SCAN is typically 20 to 30% too narrow, by our tests."], "caution": "Some of these results are doubtful; see the notes after them.", "values": {"r²SCAN_gap_without_the_coupling_eV": 2.75, "r²SCAN_gap_with_the_coupling_eV": 2.78, "valence_top_at": "Γ", "conduction_bottom_at": "X", "valence_spin_splitting_meV": 0, "valence_spin_splitting_coefficient_α_eV_Å": 0, "conduction_spin_splitting_meV": 0, "conduction_spin_splitting_coefficient_α_eV_Å": 0}, "structure": {"cell": {"a": 8.243}, "sites": [["Sr", "8c", 0.25, 0.25, 0.25], ["Bi", "4a", 0, 0, 0], ["Sc", "4b", 0.5, 0.5, 0.5], ["O", "24e", 0.2502, 0, 0]], "relaxed_in": "r²SCAN", "starting_structure": "a calculated one from the Open Quantum Materials Database"}, "ground_state": {"method": "r²SCAN", "program": "dft", "energy_above_hull_meV_per_atom": 47, "magnetic_order": "none"}, "notes_on_the_results": {"notes": ["Without the coupling, the valence edge at Γ is a threefold level. With it, the second pair of levels there lies under 1 meV lower than the first, and the third 18 meV lower. The closest fit to one threefold level has a split-off energy of 18 meV. That doesn't count as a value, since without the coupling another level lies 733 meV lower, and the coupling here may be strong enough to mingle the two.", "Without the coupling, the conduction edge isn't a threefold level that lies clear of the other bands, so it gets no split-off energy.", "The remaining notes are on the crystal's structure and ground state.", "The crystal lies 47 meV per atom above another structure of this formula, one from Alexandria in space group P2_1/c."]}, "run_times": {"this_property": ["r²SCAN+SOC single point with band energies (10 atoms, 4×4×4 k-mesh, with a search for the band edges over many further k-points): 5 s on 16 vCPUs (AMD EPYC)."]}}